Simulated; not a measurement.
{"formula": "K2Ni2PuS4", "space_group": "C2/m", "property": "magnetic ground state among collinear orders", "method": {"name": "r²SCAN", "program": "dft", "known_error": "On compounds of Ce, Yb and the actinides in our tests, it told rightly whether a magnet has a net moment or is an antiferromagnet in 29 of 41, and gave moments to 30 of 43 that have no magnetic order."}, "notes": ["The moments are spins alone, and a site's is that within a sphere whose radius is about 0.4 of its atom's shortest bond.", "A label such as S1 counts that element's sites, in the structure's order.", "The values with spin–orbit coupling rest on a further run, with no atom moved and the spins started along c. All the others leave it out. A small change in an actinide's spin doesn't show that the coupling matters little.", "A partly filled 5f shell has several states in r²SCAN, and a calculation can end in one that is up to 0.1 eV per atom above the lowest, with another gap and another ranking of the magnetic orders. In our tests, r²SCAN's volumes for metals with moments on plutonium ran from 6% too small to 10% too large.", "The moments on plutonium are the spins alone, without the orbital moment, which opposes the spin and is usually as large or larger. The real moments on plutonium, and their order, may be quite different, and in many such metals they vanish. With five 5f electrons plutonium's real moment is about 1 μB at most, and with six it is zero, so a larger spin here doesn't mean a larger real moment.", "Plain r²SCAN's moments in the antiferromagnetic metals that we tested were about right where the measured ones are large, but 1 to 2 μB too high where those are about 2 μB or less. Plain r²SCAN also gives moments, small or large, to many metals that have no magnetic order.", "DFT can miss strong correlation in the 5f bands of plutonium, so the real states at the Fermi level may be quite different."], "caution": "Some of these results are doubtful; see the notes after them.", "values": {"magnetic_order": "antiferromagnetic", "kind_of_order_is_decided_in_this_method": false, "net_moment_μB_per_formula_unit": 0.0, "site_moments_μB": {"Ni": [1.06, -1.06], "Pu": [4.48, -4.48], "S1": [0.17, -0.17], "S2": [0.09, -0.09]}, "with_spin_orbit": {"sizes_of_spin_moments_μB": {"Ni": 1.03, "Pu": 4.23, "S": 0.12}}, "without_it_on_the_same_k_points": {"sizes_of_spin_moments_μB": {"Ni": 1.06, "Pu": 4.48, "S": 0.13}}, "list_of_orders": [{"order": "the ground state's order (spins opposed in none of the Ni–Ni pairs at 2.66 Å, all of the Ni–Pu pairs at 3.33 Å, none at 7.27 Å and none at 7.42 Å)", "energy_meV_per_magnetic_atom": -0.5}, {"order": "Ni opposed to Pu (spins opposed in none of the Ni–Ni pairs at 2.66 Å, all of the Ni–Pu pairs at 3.33 Å, all at 7.27 Å and all at 7.42 Å)", "energy_meV_per_magnetic_atom": 0}, {"order": "spins opposed in half of the Ni–Ni pairs at 2.66 Å, half of the Ni–Pu pairs at 3.33 Å, half at 7.27 Å and none at 7.42 Å", "energy_meV_per_magnetic_atom": 51}, {"order": "spins opposed in all of the Ni–Ni pairs at 2.66 Å, all of the Ni–Pu pairs at 3.33 Å, all at 7.27 Å and none at 7.42 Å (0.5 to 1.0 μB on Ni)", "energy_meV_per_magnetic_atom": 84}]}, "structure": {"cell": {"a": 14.364, "b": 3.906, "c": 7.558, "beta": 110.3}, "sites": [["K", "4i", 0.1322, 0, 0.5569], ["Ni", "4i", 0.3148, 0, 0.0126], ["Pu", "2a", 0, 0, 0], ["S", "4i", 0.2026, 0, 0.1649], ["S", "4i", 0.4737, 0, 0.2308]], "relaxed_in": "r²SCAN", "starting_structure": "a calculated one from the Alexandria database"}, "ground_state": {"method": "r²SCAN", "program": "dft", "energy_above_hull_meV_per_atom": 33}, "notes_on_the_results": {"notes": ["By their coarse meshes of k-points, the list's energies can be several meV off.", "The magnetic order is undecided, since the lowest states are too close to rank with confidence. One of them has a net moment of 2.0 μB per formula unit, and the values are for another. Spins are parallel out to 2.66 Å, and opposed in all of the Ni–Pu pairs at 3.33 Å and in none of the Ni–Ni pairs at 3.91 Å.", "This is the lowest state found from 13 collinear starts. The list's distances and energies, per Ni or Pu atom, are from rougher runs with fewer k-points, on the structure relaxed from parallel spins. With the full k-points, and relaxed only where that promised a gain, this state lies 0.5 meV per Ni or Pu atom below the state that parallel spins led to. Relaxing this order promised next to no gain, so its structure is the one to which the parallel start relaxed. Some spins of a parallel start turned over by themselves, so there is no relaxed parallel state to compare with. The list leaves out further states, from +51 up."]}}